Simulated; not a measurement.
{"formula": "Bi2Cu2O2TeS", "space_group": "P4mm", "property": "quasiparticle band gap", "method": {"name": "G₀W₀ from HSE06 with the DFT code's correction for the incomplete basis, without phonons or spin–orbit coupling, but for the values that name the coupling", "program": "The DFT code, with the basis correction from", "known_error": "In our tests on 40 compounds of Cu, G₀W₀ from HSE06 with the basis correction and the self-energy's diagonal alone missed 27 measured band gaps by 0.2 eV on average (by 5% in the median) and by 0.9 at worst, and was too wide in 20 and too narrow in 7. It lay from 0.15 eV above to 0.96 eV above the 13 measured optical gaps, which excitons can lower, and differed from them by 14% in the median. Spin–orbit coupling was included in 1 of those tests."}, "notes": ["For the gap with spin–orbit coupling, each band edge is moved as the coupling moves it in r²SCAN.", "The remaining notes are on the crystal's structure and ground state.", "r²SCAN binds monovalent Cu in oxides too weakly against divalent Cu and the metal, by about 0.1 eV for each Cu atom in our test against measurement. So it makes Cu₂O unstable against CuO and Cu, though the real one is stable.", "The ground state's two gaps alone don't show whether spin–orbit coupling has inverted the bands."], "structure": {"cell": {"a": 3.95, "c": 9.153}, "sites": [["Bi", "1a", 0, 0, 0], ["Bi", "1b", 0.5, 0.5, 0.2714], ["Cu", "2c", 0.5, 0, 0.6741], ["O", "2c", 0.5, 0, 0.1291], ["Te", "1a", 0, 0, 0.4708], ["S", "1b", 0.5, 0.5, 0.8112]], "relaxed_in": "r²SCAN", "starting_structure": "a calculated one from the Open Quantum Materials Database"}, "values": {"band_gap_eV": 0.75, "gap_type": "indirect", "valence_top_at": "X", "conduction_bottom_at": "Z", "least_direct_gap_eV": 1.04, "least_direct_gap_at": "Z", "numerical_error_eV": 0.25, "quasiparticle_weight_at_valence_top": 0.78, "quasiparticle_weight_at_conduction_bottom": 0.8, "gap_between_the_same_states_in_HSE06_eV": 0.55, "gap_between_the_same_states_with_bare_exchange_eV": 5.4, "band_gap_with_spin_orbit_eV": 0.53, "least_direct_gap_with_spin_orbit_eV": 0.65}, "ground_state": {"method": "r²SCAN", "program": "dft", "energy_above_hull_meV_per_atom": 20, "band_gap_eV": 0.28, "band_gap_with_spin_orbit_eV": 0.05, "magnetic_order": "none"}, "notes_on_the_results": {"notes": ["On 128 k-points, with the screening and the empty bands cut off at 100 eV, G₀W₀'s gap is an unconverged 0.73 eV between the final edge states. Extrapolating the mesh, from 36 and 128 points, changes that by +0.01 eV. The DFT code's own correction for the incomplete basis, taken from two further runs on that finer mesh, one without it and one with it and with the program's own choice of bands and screening cutoff, changes it by +0.02 eV. The numerical error is about ±0.25 eV, mostly from the basis. The basis's share of that error isn't measured for this crystal, but is taken as 40% of the correction, and at least 0.25 eV.", "The compact d levels of Cu converge very slowly with the basis in GW, so where they form a band edge, the gap rests on the DFT code's correction for that basis, and may be off by a few tenths of an eV.", "With the coupling, r²SCAN's least direct gap is 0.09 eV. Its bands are taken not to be inverted, since the states on the gap's two sides don't exchange their weights on the elements.", "As is usual, this G₀W₀ takes only the self-energy's diagonal, and linearises the quasiparticle equation. The weights Z are from the runs without the basis correction.", "The DFT code gives the quasiparticle levels and their correction for the basis, and our own scripts extrapolate them in k-points and interpolate them onto a denser mesh of k-points."]}, "run_times": {"this_property": ["G₀W₀@HSE06 quasiparticle energies with their ground state (8 atoms, 36 k-points, 375 bands, 100 eV screening cutoff): 1.8 min on 4 vCPUs (Intel Xeon).", "G₀W₀@HSE06 quasiparticle energies with their ground state (8 atoms, 128 k-points, 375 bands, 100 eV screening cutoff): 2.2 min on 16 vCPUs (Intel Xeon).", "r²SCAN single point with band energies, 2 runs (8 atoms): 7 s (100 k-points, bands at 9 k-points) and 12 s (192 k-points, bands at 19 k-points) on 4 vCPUs (Intel Xeon).", "G₀W₀@HSE06 quasiparticle energies without the basis correction, with their ground state (8 atoms, 128 k-points, 375 bands, 100 eV screening cutoff): 3.7 min on 4 vCPUs (Intel Xeon).", "G₀W₀@HSE06 quasiparticle energies with the basis correction, with their ground state (8 atoms, 128 k-points, 252 bands, 100 eV screening cutoff): 3.1 min on 4 vCPUs (Intel Xeon).", "r²SCAN+SOC single point with band energies (8 atoms, 100 k-points, with a search for the band edges over many further k-points): 13 s on 16 vCPUs (Intel Xeon).", "r²SCAN+SOC single point with band energies (8 atoms, 100 k-points, bands at 9 k-points): 19 s on 4 vCPUs (Intel Xeon).", "Together these used 77 vCPU-minutes."]}}